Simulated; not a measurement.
{"formula": "PrFe4P12", "space_group": "Im-3", "property": "relaxed structure and ground state", "method": {"name": "HSEsol", "program": "our DFT code", "in_general": "The crystal is relaxed with density functional theory in our DFT code, a plane-wave PAW code, using HSEsol, a hybrid of PBEsol with a quarter of exact exchange at short range, with spin. DFT starts from a learned potential's guess (PET-MAD or PET-OMat) where that lies near the starting structure, and from the starting structure too where the guess goes far. A few collinear magnetic orders are tried wherever a moment survives, and the relaxation keeps the starting symmetry unless such an order lowers it. All this is at 0 K, for perfectly ordered crystals, without zero-point energy, spin–orbit coupling, a Hubbard U or long-range dispersion forces. Here r²SCAN relaxes each crystal first and searches its magnetic orders. HSEsol then relaxes it again on a coarser k-mesh, and its energy is corrected to the usual mesh by the change that r²SCAN shows between the two. In HSE06, where we tested it, that leaves an error of about 2 meV per atom in an insulator, and up to 20 in a metal. Where both functionals give a crystal no moments and a gap of over 0.15 eV, and r²SCAN shows that the coarser mesh displaces its structure, that is corrected in the same way.", "caveats": ["Holding 4f in the core can leave false steps in formation energy against La and Lu, which keep it in the valence. We haven't measured them in HSEsol. A frozen 4f shell overstates the lanthanides' contraction. In our r²SCAN tests against measured cells, insulators' volumes were typically 2% too large with Pr or Nd and 1 to 2% too small with Dy to Tm, against 0.5% too large with Y, La or Lu.", "HSEsol keeps HSE06's screening length, which HSE06's authors chose partly by its agreement with 13 solids' measured band gaps.", "Our PAW files hold the 4f electrons of Pr in the core, as those of a trivalent ion, so its 4f moments and levels are left out unless a method treats that shell by name."]}, "notes": ["Pr is calculated as trivalent, with its 4f electrons held in the core, so their moment and levels are left out. Its PAW file is pslibrary's, regenerated by Quantum ESPRESSO 7.5's atomic code with an added f projector that was set by agreement with VASP.", "Holding 4f in the core can leave false steps in formation energy against La and Lu, which keep it in the valence. We haven't measured them in HSEsol. A frozen 4f shell overstates the lanthanides' contraction. In our r²SCAN tests against measured cells, insulators' volumes were typically 2% too large with Pr or Nd and 1 to 2% too small with Dy to Tm, against 0.5% too large with Y, La or Lu.", "HSEsol began from r²SCAN's result, and ran on a coarser k-mesh. Its energy is corrected to the usual mesh by the change that r²SCAN shows between the two, which in a metal leaves it uncertain by 5 to 20 meV per atom."], "structure": {"cell": {"a": 7.693}, "sites": [["Pr", "2a", 0, 0, 0], ["Fe", "8c", 0.25, 0.25, 0.25], ["P", "24g", 0, 0.1509, 0.3543]], "relaxed_in": "HSEsol", "starting_structure": "a measured one from the Crystallography Open Database", "before_relaxation": {"space_group": "Im-3", "cell": {"a": 7.813}, "sites": [["Pr", "2a", 0, 0, 0], ["Fe", "8c", 0.25, 0.25, 0.25], ["P", "24g", 0, 0.1508, 0.3521]]}}, "values": {"volume_Å3_per_atom": 13.39, "density_g_per_cm3": 5.37, "formation_energy_eV_per_atom": -0.522, "band_gap_eV": 0.0, "magnetic_order_without_4f_moments": "ferromagnetic", "net_spin_moment_without_4f_moments_μB_per_formula_unit": 0.49, "largest_atomic_spin_moment_without_4f_moments_μB": 0.08}, "measured": ["Measured at an unlisted temperature: a = 7.813 Å (Journal of Alloys and Compounds 323, 516, 2001; COD 1526596). The relaxed volume is 4.5% smaller. In the measured cell, the relaxed fractional coordinates put every atom within 0.02 Å of its measured place."], "notes_on_the_results": {"notes": ["Relaxed PrFe₄P₁₂: space group Im-3, 17 atoms in the primitive cell, 13.39 Å³ per atom, 5.37 g/cm³", "Neighbours: Pr has 12 P at 2.96 Å and 8 Fe at 3.33 Å [distorted PrP₁₂ icosahedron]. Fe has 6 P at 2.22 Å and 2 Pr at 3.33 Å [FeP₆ octahedron, angles 82 to 98°]. P has 2 Fe at 2.22 Å, 2 P at 2.24 and 2.32 Å and 1 Pr at 2.96 Å. The shortest Fe–Fe distance is 3.85 Å.", "Formation energy: −0.522 eV per atom, from double hcp Pr (space group P6_3/mmc), ferromagnetic bcc Fe (space group Im-3m) and black P (space group Cmce; measured enthalpies start from red P or else from white P, which lies higher).", "Magnetism: ferromagnetic, with a net moment of 0.49 μB per formula unit (μ₀M = 0.025 T). The moments within atomic spheres, whose radii are about 0.4 of each atom's shortest bond and so grow with it, are Fe 0.08 μB. Pr's 4f moment is left out, since its 4f electrons are held in the core. r²SCAN gives smaller moments or none. These came from a start with parallel high spins in HSEsol, which ended 1 meV per atom below its run from r²SCAN's state, before any atom moved. Opposed spins of that size weren't tried, so they may lie lower.", "r²SCAN had relaxed the crystal to 13.95 Å³ per atom.", "Band gap (HSEsol): none, so it is a metal."]}, "run_times": {"this_calculation": ["Our DFT code, r²SCAN single point, 11 runs (17 atoms): from 11 s (4×4×4 k-mesh, spin-polarised) to 77 s (108 k-points, spin-polarised, light settings) on 4 vCPUs (Intel Xeon), summing to 5.8 min.", "Our DFT code, r²SCAN single point, 4 runs (spin-polarised): from 6 s (17 atoms, 8×8×8 k-mesh) to 42 s (34 atoms, 54 k-points, light settings) on 16 vCPUs, summing to 74 s.", "Our DFT code, r²SCAN relaxation, 4 runs (17 atoms, 6×6×6 k-mesh, spin-polarised): from 16 s (5 steps) to 65 s (7 steps) on 16 vCPUs (Intel Xeon), summing to 2.6 min.", "Our DFT code, r²SCAN single point (34 atoms, 54 k-points, spin-polarised, light settings): 26 s on 16 vCPUs (AMD EPYC).", "Our DFT code, HSEsol single point, 3 runs (17 atoms, 4×4×4 k-mesh): from 55 s to 4.3 min (spin-polarised) on 16 vCPUs, summing to 9.2 min.", "Our DFT code, HSEsol relaxation, 3 runs (17 atoms, 4×4×4 k-mesh, 5 steps): from 2.0 min to 14 min (spin-polarised) on 16 vCPUs, summing to 25 min.", "Together these used 11 vCPU-hours."]}}